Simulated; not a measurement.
{"material": "amorphous Si₀.₇Al₀.₃O₁.₅₉N₀.₁₈ on 4H-SiC", "family": "amorphous insulators on GaN and silicon carbide", "design": {"channel": "4H-SiC", "host": "Si", "guest": "Al", "share": 0.3, "nitrogen": 0.1}, "what": "one cell of amorphous Si₀.₇Al₀.₃O₁.₅₉N₀.₁₈", "formula": "Al13N7O69Si30", "method": "Quenched from the melt with the learned potential PET-MAD, which also gave the vibrations, and relaxed with its cell in r²SCAN (our DFT code). The gap with vibrations is from one snapshot, so its difference from the gap at rest is noisy. A gap is at Γ. It passes over one filled level for every 20 anions, and up to as many empty ones that are spread over fewer than ten atoms. The optical permittivity is from r²SCAN in VASP.", "check_against_measurements": {"summary": "Barriers for holes were compared with 18 photoemission values from three groups, mostly of simple oxides on GaN. A change of insulator within one group's values was 0.63 eV off, against 1.03 eV for predicting no change, but among the metal oxides alone it was hardly better than predicting no change. Barriers for electrons failed the same check (1.6 eV off, no better than no change), and oxynitrides, the interface's own dipole and the other properties are unchecked.", "properties": {"barrier for holes": {"bar": "missed, with an error in a change of 0.63 eV, where 0.5 was allowed and predicting no change gives 1.03", "least_change_taken_as_resolved": "0.65 eV"}}, "failed": {"barrier for electrons": "an error in a change of 1.63 eV, against a bar of 0.50 and 1.60 for predicting no change"}}, "known_limit": "Against 12 measured cases on GaN and SiC, ten of this method's conduction edges were within about 0.8 eV, as often high as low. MgO's was about 3 eV too low, and that of an oxide of Al and Ti 1.5 eV too high. So a change in the barrier for electrons between insulators was no better than predicting none.", "caveats": ["By our own rule, a cell is partly crystallised if its cations' strongest Bragg peak is over half a perfect crystal's. Glassy ones have 0.15 to 0.4 of it, and some lie between.", "The hybrid's gaps of these glasses can miss those of real films by about 2 eV either way. Silica's is 9.9 eV against a measured 8.9 (Afanas'ev and Stesmans, 2000), and MgO's barriers on GaN are 2.3 eV for holes and 0.1 for electrons, against a measured 1.2 and 2.8 (Supardan and colleagues, 2019)."], "quench_ps": 13.8, "partly_crystallised": false, "density_g_cm3": 2.475, "optical_permittivity_zz": 2.404, "gap_ev": {"r2scan": 4.584, "hse06": 5.549, "dielectric_dependent_pbe0": 7.858, "dielectric_dependent_pbe0_with_vibrations": 7.948}, "cations": {"Al": {"anions_around": 4.077, "median_bond_angstrom": 1.802}, "Si": {"anions_around": 4.033, "median_bond_angstrom": 1.63}}, "largest_force_left_ev_angstrom": 0.045, "structure_from_learned_potential": {"lattice_angstrom": [[11.724, 0.0, 0.0], [0.0, 11.724, 0.0], [0.0, 0.0, 11.724]], "sites_fractional": [["O", 0.543, 0.6689, 0.3393], ["O", 0.9525, 0.1248, 0.7021], ["O", 0.8545, 0.5138, 0.6109], ["O", 0.3178, 0.3648, 0.5439], ["Si", 0.5495, 0.9476, 0.7202], ["Si", 0.9878, 0.7867, 0.6376], ["Al", 0.593, 0.185, 0.5957], ["Si", 0.9508, 0.2182, 0.0321], ["O", 0.4038, 0.3914, 0.3333], ["O", 0.2196, 0.5201, 0.795], ["O", 0.4377, 0.8283, 0.2259], ["Si", 0.7885, 0.026, 0.1307], ["O", 0.9797, 0.8307, 0.3508], ["O", 0.0528, 0.7636, 0.9626], ["Al", 0.3365, 0.605, 0.7994], ["Si", 0.3671, 0.8642, 0.1155], ["Al", 0.238, 0.2526, 0.5897], ["O", 0.24, 0.2959, 0.7458], ["O", 0.057, 0.4933, 0.5251], ["Al", 0.3616, 0.9952, 0.6264], ["O", 0.4262, 0.8152, 0.991], ["Si", 0.1402, 0.206, 0.1879], ["O", 0.8099, 0.0805, 0.8551], ["Si", 0.516, 0.3964, 0.756], ["O", 0.5777, 0.4561, 0.0881], ["O", 0.1326, 0.2034, 0.5046], ["Si", 0.3853, 0.3073, 0.2235], ["O", 0.9652, 0.4932, 0.9889], ["O", 0.325, 0.6363, 0.2819], ["O", 0.9127, 0.3095, 0.5744], ["O", 0.9802, 0.9422, 0.8736], ["O", 0.855, 0.3051, 0.982], ["O", 0.8433, 0.4233, 0.7951], ["Si", 0.5879, 0.5659, 0.4213], ["O", 0.4207, 0.4891, 0.7038], ["O", 0.9714, 0.7365, 0.766], ["O", 0.0103, 0.1589, 0.919], ["O", 0.8871, 0.1179, 0.1002], ["O", 0.1845, 0.1196, 0.0857], ["Si", 0.445, 0.6889, 0.2482], ["Si", 0.631, 0.2206, 0.1639], ["Si", 0.509, 0.3593, 0.0245], ["O", 0.4674, 0.6424, 0.1195], ["Si", 0.7459, 0.6344, 0.0253], ["N", 0.1321, 0.5489, 0.1021], ["O", 0.6797, 0.6235, 0.5052], ["O", 0.7299, 0.3139, 0.1864], ["O", 0.7442, 0.951, 0.0213], ["Si", 0.9598, 0.8629, 0.2149], ["N", 0.5171, 0.2432, 0.2525], ["Si", 0.0596, 0.1152, 0.428], ["Si", 0.7372, 0.97, 0.8869], ["Si", 0.9455, 0.0743, 0.8307], ["O", 0.7288, 0.63, 0.7509], ["O", 0.368, 0.0009, 0.0973], ["O", 0.0699, 0.1486, 0.2924], ["O", 0.6361, 0.711, 0.9895], ["O", 0.5529, 0.27, 0.4836], ["Si", 0.9881, 0.6926, 0.3224], ["Al", 0.1978, 0.6373, 0.21], ["O", 0.4943, 0.2612, 0.7158], ["Si", 0.0876, 0.4252, 0.047], ["O", 0.3846, 0.3465, 0.0888], ["Si", 0.1617, 0.4002, 0.8001], ["O", 0.0325, 0.9194, 0.6376], ["O", 0.2563, 0.2581, 0.2408], ["O", 0.6147, 0.993, 0.8338], ["O", 0.8382, 0.9294, 0.2142], ["O", 0.6795, 0.0915, 0.18], ["Si", 0.8512, 0.4306, 0.9316], ["O", 0.4873, 0.5185, 0.503], ["N", 0.9778, 0.7186, 0.1804], ["O", 0.6413, 0.4283, 0.7092], ["Si", 0.1322, 0.8921, 0.5366], ["Al", 0.7402, 0.7684, 0.7058], ["O", 0.7413, 0.1669, 0.6099], ["O", 0.1093, 0.9865, 0.4376], ["Al", 0.8231, 0.6315, 0.5102], ["O", 0.2409, 0.7978, 0.1207], ["O", 0.3394, 0.1432, 0.9108], ["N", 0.4132, 0.9354, 0.7571], ["O", 0.142, 0.3697, 0.9322], ["O", 0.5775, 0.2375, 0.0339], ["Si", 0.9362, 0.804, 0.8824], ["Al", 0.1461, 0.6102, 0.4965], ["O", 0.4547, 0.6156, 0.8905], ["Si", 0.9755, 0.4253, 0.6085], ["Al", 0.683, 0.4581, 0.1961], ["Al", 0.1309, 0.8682, 0.0364], ["Al", 0.3591, 0.2009, 0.777], ["O", 0.7954, 0.851, 0.8281], ["N", 0.0474, 0.2975, 0.1146], ["O", 0.1169, 0.6359, 0.3429], ["Si", 0.3702, 0.4878, 0.5637], ["Al", 0.005, 0.6409, 0.0499], ["O", 0.0468, 0.9343, 0.1365], ["O", 0.2778, 0.7376, 0.8054], ["Si", 0.7583, 0.5023, 0.7198], ["O", 0.8977, 0.6173, 0.3885], ["N", 0.0893, 0.7472, 0.5435], ["O", 0.2805, 0.5886, 0.5531], ["O", 0.0467, 0.3995, 0.7243], ["O", 0.3159, 0.1342, 0.646], ["Al", 0.3355, 0.8566, 0.8588], ["Si", 0.5353, 0.3398, 0.3658], ["O", 0.7461, 0.5145, 0.9535], ["O", 0.528, 0.0447, 0.6144], ["O", 0.8517, 0.7601, 0.5942], ["Si", 0.8781, 0.1759, 0.5926], ["O", 0.9283, 0.116, 0.4767], ["O", 0.4866, 0.3853, 0.8892], ["Si", 0.4999, 0.6866, 0.995], ["Si", 0.2825, 0.066, 0.0068], ["O", 0.2296, 0.9461, 0.943], ["O", 0.2659, 0.9083, 0.5608], ["O", 0.863, 0.7041, 0.9758], ["O", 0.6215, 0.8435, 0.6693], ["O", 0.7549, 0.5888, 0.1541], ["N", 0.628, 0.4519, 0.3435]]}, "structure_after_r2scan": {"lattice_angstrom": [[11.769, -0.104, 0.034], [-0.104, 11.505, 0.259], [0.034, 0.259, 11.877]], "sites_fractional": [["O", 0.5454, 0.673, 0.3403], ["O", 0.951, 0.1249, 0.7004], ["O", 0.8603, 0.5197, 0.6169], ["O", 0.3162, 0.3726, 0.5483], ["Si", 0.5467, 0.9475, 0.7224], ["Si", 0.9893, 0.7874, 0.6429], ["Al", 0.5931, 0.186, 0.5945], ["Si", 0.9512, 0.2156, 0.0304], ["O", 0.4009, 0.3864, 0.3273], ["O", 0.2217, 0.5181, 0.7719], ["O", 0.437, 0.8281, 0.2233], ["Si", 0.7823, 0.019, 0.1276], ["O", 0.9836, 0.8325, 0.3439], ["O", 0.0536, 0.7614, 0.9627], ["Al", 0.3354, 0.6041, 0.8024], ["Si", 0.366, 0.8622, 0.1139], ["Al", 0.2336, 0.2552, 0.5869], ["O", 0.2308, 0.2898, 0.7434], ["O", 0.0665, 0.4922, 0.5334], ["Al", 0.3642, 0.9967, 0.6246], ["O", 0.4224, 0.8131, 0.9923], ["Si", 0.1401, 0.2012, 0.1854], ["O", 0.8097, 0.0864, 0.8576], ["Si", 0.5188, 0.3958, 0.7533], ["O", 0.5799, 0.4566, 0.0828], ["O", 0.1317, 0.2095, 0.4982], ["Si", 0.3865, 0.3022, 0.2205], ["O", 0.969, 0.4956, 0.987], ["O", 0.3275, 0.6288, 0.2814], ["O", 0.9106, 0.3138, 0.5744], ["O", 0.9797, 0.9451, 0.8747], ["O", 0.8544, 0.3051, 0.9875], ["O", 0.8382, 0.423, 0.8013], ["Si", 0.5921, 0.5648, 0.4192], ["O", 0.4262, 0.4944, 0.7043], ["O", 0.9666, 0.7356, 0.7713], ["O", 0.0094, 0.1652, 0.9156], ["O", 0.8856, 0.1098, 0.0963], ["O", 0.1835, 0.1168, 0.0847], ["Si", 0.4473, 0.6867, 0.25], ["Si", 0.6317, 0.2167, 0.1677], ["Si", 0.5137, 0.3566, 0.0218], ["O", 0.4746, 0.6409, 0.1254], ["Si", 0.743, 0.6387, 0.0249], ["N", 0.1332, 0.5471, 0.1063], ["O", 0.6851, 0.6209, 0.5002], ["O", 0.7289, 0.3137, 0.1884], ["O", 0.7326, 0.951, 0.0194], ["Si", 0.957, 0.8588, 0.2094], ["N", 0.517, 0.2393, 0.2536], ["Si", 0.0587, 0.1175, 0.4282], ["Si", 0.7342, 0.9721, 0.8857], ["Si", 0.9441, 0.0795, 0.8311], ["O", 0.7271, 0.6301, 0.7496], ["O", 0.3676, 0.0016, 0.0933], ["O", 0.0674, 0.1453, 0.2915], ["O", 0.6326, 0.7114, 0.982], ["O", 0.5467, 0.2679, 0.4823], ["Si", 0.9934, 0.6916, 0.3244], ["Al", 0.2008, 0.6357, 0.2113], ["O", 0.4913, 0.261, 0.714], ["Si", 0.0915, 0.4261, 0.0445], ["O", 0.3889, 0.342, 0.0855], ["Si", 0.1596, 0.3981, 0.7959], ["O", 0.0419, 0.9201, 0.6447], ["O", 0.2569, 0.2511, 0.2362], ["O", 0.6147, 0.9971, 0.829], ["O", 0.832, 0.9153, 0.2067], ["O", 0.6801, 0.0854, 0.1844], ["Si", 0.8522, 0.4335, 0.9346], ["O", 0.4912, 0.5154, 0.502], ["N", 0.978, 0.7126, 0.1831], ["O", 0.6444, 0.4252, 0.7024], ["Si", 0.1368, 0.8928, 0.5422], ["Al", 0.7409, 0.7739, 0.7086], ["O", 0.7402, 0.1647, 0.608], ["O", 0.1099, 0.9883, 0.4425], ["Al", 0.8263, 0.6394, 0.5133], ["O", 0.2385, 0.7937, 0.1232], ["O", 0.3379, 0.1484, 0.9084], ["N", 0.4106, 0.9387, 0.76], ["O", 0.1495, 0.3794, 0.9308], ["O", 0.5808, 0.2337, 0.038], ["Si", 0.9362, 0.8051, 0.8846], ["Al", 0.1515, 0.6147, 0.4992], ["O", 0.4453, 0.6097, 0.901], ["Si", 0.9764, 0.4271, 0.6133], ["Al", 0.6798, 0.4582, 0.1942], ["Al", 0.1294, 0.8653, 0.037], ["Al", 0.3542, 0.1981, 0.7705], ["O", 0.7943, 0.8559, 0.8272], ["N", 0.0487, 0.2934, 0.1101], ["O", 0.1225, 0.6398, 0.3455], ["Si", 0.3734, 0.4958, 0.566], ["Al", 0.0058, 0.638, 0.0556], ["O", 0.0426, 0.9337, 0.1282], ["O", 0.2734, 0.7355, 0.8137], ["Si", 0.7593, 0.5026, 0.7201], ["O", 0.9045, 0.6164, 0.3979], ["N", 0.0875, 0.7473, 0.5485], ["O", 0.2897, 0.6014, 0.5469], ["O", 0.0382, 0.3957, 0.7326], ["O", 0.3122, 0.1348, 0.6421], ["Al", 0.3309, 0.8568, 0.8624], ["Si", 0.5311, 0.3374, 0.3631], ["O", 0.7512, 0.5193, 0.957], ["O", 0.5255, 0.0446, 0.6124], ["O", 0.8529, 0.7674, 0.5975], ["Si", 0.8769, 0.1764, 0.5911], ["O", 0.9281, 0.1181, 0.4786], ["O", 0.4976, 0.3833, 0.8865], ["Si", 0.4972, 0.6834, 0.9979], ["Si", 0.2808, 0.068, 0.0055], ["O", 0.2285, 0.9466, 0.9443], ["O", 0.271, 0.907, 0.5606], ["O", 0.861, 0.7127, 0.9802], ["O", 0.6179, 0.8427, 0.6751], ["O", 0.75, 0.5937, 0.1537], ["N", 0.6248, 0.4521, 0.3398]]}, "run_times": ["r²SCAN and HSE06 on the channel's crystal in our DFT code (8 atoms): 8 s on 16 vCPUs (Intel Xeon).", "melt, quench and vibrations of the glass with PET-MAD, 6 runs (119 atoms): 1,341 to 2,160 s each on 4 vCPUs (AMD EPYC, Intel Xeon).", "r²SCAN relaxation of the glass in our DFT code, 6 runs (119 atoms): 107 to 405 s each on 16 vCPUs (AMD EPYC, Intel Xeon).", "levels of the glass in our DFT code, once with HSE06 and twice with dielectric-dependent PBE0, 6 runs (119 atoms): 224 to 442 s each on 16 vCPUs (AMD EPYC, Intel Xeon).", "melt and quench of the insulator on the channel with PET-MAD, 10 runs (290 atoms): 840 to 3,202 s each on 16 vCPUs (AMD EPYC, Intel Xeon).", "r²SCAN relaxation of the stack in our DFT code, 10 runs (386 atoms): 138 to 416 s each on 16 vCPUs (AMD EPYC, Intel Xeon)."]}